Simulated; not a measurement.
{"series": "Reduction of M(VI) with only water's ligands, at a net charge of 0, to M(V), with a proton for each electron", "what_changes": "the element M", "about": "These values are gathered from the members' own records, and the series may have further members that aren't given here. A pair of members is compared in the methods that have both. The methods disagree on it if two put it in opposite orders, each by more than any stated margin, and it's otherwise too close to tell if one is within that margin. Signs are counted likewise. A percentage is null where the mean size is within the margin. Agreement between methods doesn't show that they're right.", "quantities": [{"quantity": "standard potential against the hydrogen electrode, in V, with 12 outer waters", "methods_and_checks": ["Single points in def2-TZVPD and SMD water, with any CCSD(T) in a local approximation (DLPNO) and near its basis limit, on B3LYP-D4's structures and vibrations of the lowest forms that a learned potential proposed, at 25 °C. Any CCSD(T) has ωB97M-V's outer waters. All methods share their arrangements, which scatter by about 6 kJ/mol a solute, so small differences between members may be chance. Against 76 potentials that were measured, or follow from measured constants, ωB97M-V's values with 12 outer waters were 0.20 V off on average (34% of their mean size), with a mean error of +0.12. The other methods' average misses were: PBE0-D3(BJ) 0.19, r²SCAN-D4 0.31, CCSD(T) 0.08 (on 12). Between like-charged cases that differ only in the ion or the ligand, the 104 changes were off by 35% of their measured mean size, and 96% of the 83 of 0.2 V or more had the right sign. Within one oxidation state, the 46 changes were off by 14% of their measured mean size, and 100% of the 35 of 0.2 V or more had the right sign. The check of ωB97M-V, whose marks were 0.3 V, 50% and 85%, was passed."], "members": [{"member": "Mo", "note": "[MoO₂(OH)₂(H₂O)] + H⁺ + e⁻ ⇌ [MoO(OH)₃(H₂O)].", "ωB97M-V": 0.4, "PBE0-D3(BJ)": 0.24, "r²SCAN-D4": -0.1}, {"member": "W", "note": "[WO₂(OH)₂(H₂O)₂] + H⁺ + e⁻ ⇌ [WO(OH)₃(H₂O)₂].", "ωB97M-V": -0.35, "PBE0-D3(BJ)": -0.46, "r²SCAN-D4": -0.75}], "agreement": {"margin": 0.05, "all methods": {"on_each_member's_sign": {"agree": 1, "disagree": 1}, "on_each_pair's_order": {"agree": 1, "disagree": 0}}, "PBE0-D3(BJ) against ωB97M-V": {"on_each_member's_sign": {"agree": 2, "disagree": 0}, "on_each_pair's_order": {"agree": 1, "disagree": 0}, "mean_difference": -0.135, "mean_absolute_difference_as_percent_of_the_mean_size": 36.0, "mean_absolute_difference_in_changes_between_members_as_percent_of_their_mean_size": 6.7}, "r²SCAN-D4 against ωB97M-V": {"on_each_member's_sign": {"agree": 1, "disagree": 1}, "on_each_pair's_order": {"agree": 1, "disagree": 0}, "mean_difference": -0.45, "mean_absolute_difference_as_percent_of_the_mean_size": 120.0, "mean_absolute_difference_in_changes_between_members_as_percent_of_their_mean_size": 13.3}}}, {"quantity": "standard potential against the hydrogen electrode, in V, with no outer waters", "methods_and_checks": ["Single points in def2-TZVPD and SMD water, with any CCSD(T) in a local approximation (DLPNO) and near its basis limit, on B3LYP-D4's structures and vibrations of the lowest forms that a learned potential proposed, at 25 °C. Each species' form was chosen by ωB97M-V, allowing for outer waters, and so needn't be its lowest without them, or in another method. Against 76 potentials that were measured, or follow from measured constants, ωB97M-V's values with no outer waters were 0.47 V off on average (83% of their mean size), with a mean error of +0.43. The other methods' average misses were: PBE0-D3(BJ) 0.36, r²SCAN-D4 0.27, LC-ωPBE-D3(BJ) 0.44, CCSD(T) 0.29 (on 12). Between like-charged cases that differ only in the ion or the ligand, the 104 changes were off by 29% of their measured mean size, and 99% of the 83 of 0.2 V or more had the right sign. Within one oxidation state, the 46 changes were off by 18% of their measured mean size, and 100% of the 35 of 0.2 V or more had the right sign. The check of ωB97M-V, whose marks were 0.3 V, 50% and 85%, was missed."], "members": [{"member": "Mo", "note": "[MoO₂(OH)₂(H₂O)] + H⁺ + e⁻ ⇌ [MoO(OH)₃(H₂O)].", "ωB97M-V": 0.19, "PBE0-D3(BJ)": 0.06, "r²SCAN-D4": -0.28, "LC-ωPBE-D3(BJ)": 0.28}, {"member": "W", "note": "[WO₂(OH)₂(H₂O)₂] + H⁺ + e⁻ ⇌ [WO(OH)₃(H₂O)₂].", "ωB97M-V": -0.49, "PBE0-D3(BJ)": -0.6, "r²SCAN-D4": -0.89, "LC-ωPBE-D3(BJ)": -0.42}], "agreement": {"margin": 0.05, "all methods": {"on_each_member's_sign": {"agree": 1, "disagree": 1}, "on_each_pair's_order": {"agree": 1, "disagree": 0}}, "PBE0-D3(BJ) against ωB97M-V": {"on_each_member's_sign": {"agree": 2, "disagree": 0}, "on_each_pair's_order": {"agree": 1, "disagree": 0}, "mean_difference": -0.12, "mean_absolute_difference_as_percent_of_the_mean_size": 35.3, "mean_absolute_difference_in_changes_between_members_as_percent_of_their_mean_size": 2.9}, "r²SCAN-D4 against ωB97M-V": {"on_each_member's_sign": {"agree": 1, "disagree": 1}, "on_each_pair's_order": {"agree": 1, "disagree": 0}, "mean_difference": -0.435, "mean_absolute_difference_as_percent_of_the_mean_size": 127.9, "mean_absolute_difference_in_changes_between_members_as_percent_of_their_mean_size": 10.3}, "LC-ωPBE-D3(BJ) against ωB97M-V": {"on_each_member's_sign": {"agree": 2, "disagree": 0}, "on_each_pair's_order": {"agree": 1, "disagree": 0}, "mean_difference": 0.08, "mean_absolute_difference_as_percent_of_the_mean_size": 23.5, "mean_absolute_difference_in_changes_between_members_as_percent_of_their_mean_size": 2.9}}}]}